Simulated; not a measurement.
{"formula": "BiRuO4", "space_group": "Pc", "property": "refractive index and optical absorption", "method": {"name": "r²SCAN by independent particles, moved to HSE06's gap, without excitons, local fields, phonons or spin–orbit coupling", "program": "dft", "known_error": "We have no test on magnets, and in our tests on 54 other crystals with direct gaps over 1.2 eV, it missed the refractive index measured below the gap by 3% on average."}, "notes": ["Spin–orbit coupling, which is left out, may change the gap and this spectrum.", "The onsets share the error of HSE06's gap. In our one test on a magnet of a 4d or 5d metal HSE06's gap was about 2 eV wider than the measured one, and in 44 magnetic insulators of 3d metals it missed by 0.7 eV on average.", "The remaining notes are on the crystal's structure and ground state.", "The magnetic orders were compared without spin–orbit coupling, which is strong on Ru, and can change which is lowest.", "r²SCAN can choose the wrong magnetic order, or give one to a crystal that really has none."], "caution": "Some of these results are doubtful; see the notes after them.", "values": {"refractive_index_at_long_wavelengths": 3.52, "electronic_permittivity": 12.4, "refractive_index_at_589_nm": 3.84, "refractive_index_at_589_nm_by_polarisation": {"along b": 3.26, "nearly perpendicular to the bc plane": 4.06, "at 4° from c": 4.15}, "birefringence_at_long_wavelengths": 0.653, "birefringence_at_589_nm": 0.89, "abbe_number": null, "onset_of_direct_absorption_at_1_per_μm_eV": 1.45, "onset_above_band_gap_eV": 0.16, "onset_of_direct_absorption_at_10_per_μm_eV": 1.5, "direct_absorption_at_589_nm_per_μm": 50, "efficiency_of_an_ideal_solar_cell_0.5_μm_thick_by_direct_absorption_percent": 28.0}, "structure": {"cell": {"a": 5.62, "b": 5.041, "c": 5.48, "beta": 102.64}, "sites": [["Bi", "2a", 0, 0.2203, 0], ["Ru", "2a", 0.4459, 0.2597, 0.5354], ["O", "2a", 0.1081, 0.3727, 0.4154], ["O", "2a", 0.3057, 0.0336, 0.7803], ["O", "2a", 0.5471, 0.4771, 0.2892], ["O", "2a", 0.7439, 0.083, 0.6356]], "relaxed_in": "r²SCAN", "starting_structure": "a calculated one from the Alexandria database"}, "ground_state": {"method": "r²SCAN", "program": "dft", "energy_above_hull_meV_per_atom": 67, "magnetic_order": "antiferromagnetic"}, "notes_on_the_results": {"notes": ["Every transition is moved up by 0.76 eV, which makes the least direct gap 1.45 eV, as in HSE06. The band gap in HSE06 is 1.29 eV, and without phonons nothing is absorbed between the two.", "The transition across r²SCAN's least direct gap is weak: its Kane energy 2|p|²/m is 0.32 eV, as a mean over polarisations. No transition at that point up to 3.0 eV higher has a mean Kane energy of 1 eV. But absorption is strong just above that gap, so the transition across the least direct gap doesn't describe the edge.", "The polarisations' onsets lie close together: their spread, from where one reaches 1 per μm to where all do, is 0.01 eV.", "Up to 8 eV, the mean ε₂, smoothed by 0.1 eV, has peaks of 19 at 2.1 eV and 7.6 at 4.0 eV.", "Light of 589 nm lies above the direct gap, so the index there is the real part of a complex one, which we haven't tested and which can change fast with the wavelength. The mean index doesn't rise from 656 nm to 486, where it is 4.52 and 2.52, so it has no Abbe number.", "Sunlight (AM1.5G) offers 36.1 mA/cm² above the band gap of 1.29 eV, of which a film 500 nm thick on a mirror, with no reflection at its front, absorbs 30.8 by direct transitions. With only the radiative loss of a perfect absorber with that gap, a film's efficiency would be 28.0%. That is as uncertain as the absorption near the edge.", "The shift exceeds the gap that it corrects, so the strength of the absorption near the edge is uncertain. Where that absorption is strong, the index is uncertain too, even at long wavelengths. In a magnet one shift for all transitions is crude, and those within an ion's own shell, which colour many such crystals, are missing. With Bi, spin–orbit coupling could lower the edge by anything from almost nothing to about 1.2 eV, and no value from this spectrum is corrected for that. If p, d or f levels of Bi form a band edge, spin–orbit coupling mixes them, which can brighten a weak or forbidden transition, though not one that parity forbids.", "HSE06 can hold up moments and open a false gap in a compound of a 4d or 5d metal that is really a metal, as many ruthenates and molybdates are.", "The remaining notes are on the crystal's structure and ground state.", "The crystal's relaxation began in space group P2_1/c with 12 atoms in the primitive cell, and didn't keep that symmetry.", "The crystal lies 67 meV per atom above another structure of this formula, one from Alexandria in space group P2_1/c.", "The pattern of the opposed spins is in doubt, since the order that was lowest in rougher runs seems to lack a change of structure by which the ground state gained.", "Without a U, the gap in r²SCAN of a compound with moments on an open d shell can be several times too narrow."]}, "run_times": {"this_property": ["HSE06 single point with band energies (24 atoms, 24 k-points, bands at 9 k-points, spin-polarised): 2.2 min on 16 vCPUs (AMD EPYC).", "r²SCAN single point with independent-particle optics, 2 runs (24 atoms, 320 k-points, spin-polarised): 1.7 min (1 k-point for the optics, 51 empty bands) and 40 min (88 empty bands, k·p interpolation between the k-points) on 16 vCPUs (AMD EPYC).", "Together these used 12 vCPU-hours."]}}